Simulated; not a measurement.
{"formula": "Sb2Te3", "space_group": "R-3m", "property": "a dopant's or impurity's charge states, levels and formation energy", "of": {"defect": "interstitial Ta"}, "series": ["Guests between the atoms in Sb2Te3 (R-3m)", "Ta between the atoms in different crystals"], "results": {"r²SCAN+rVV10": {"method": {"name": "r²SCAN+rVV10 supercell at one k-point, searched from several starting structures in PBEsol, with more supplied afterwards, corrected for its size, and set against HSE06's band edges, with the energies of the states that are stable or nearly so from a larger supercell of 95 atoms at four k-points", "program": "VASP 6.6.1 for the supercells and the alignment of the band edges, and our DFT code for the host's permittivities, gap in HSE06 and competing phases, with our own scripts for the search, the relaxations and the size correction", "known_error": "As it's run here, against 10 measured levels of interstitials (all in Si or Ge), this method was 0.08 eV off on average, or 7% of the gap (18% at worst), where guessing mid-gap is 27% off. Any that it didn't find in the gap (2) count as at its edge. That passed our mark. As it's run here, against 33 measured levels of 4d and 5d metals on a site (21 in Si or Ge), this method was 0.18 eV off on average, or 14% of the gap (35% at worst), and mostly too high, where guessing mid-gap is 26% off. Any that it didn't find in the gap (5) count as at its edge. That passed our mark. For impurities of all sorts it missed our pass mark in Ge, since it lacked over a fifth of the levels and it often mistook the change from one guest to another: 29 levels were 24% of the gap off on average, and mostly too high. The tests of the method as it's run here weren't blind: the calculation, and our rules for which values count, were refined after results on those cases had been seen, though nothing was fitted to them. Formation energies were checked only for 8 interstitial 3d metals in Si, and were 0.43 eV (16%) from measured ones on average, and mostly too low.", "formation_energies": "They are VASP's, all lowered by 0.03 eV, which is our DFT code's difference from it on single points at a charge of +2, each with its own elements. That is because VASP's PAW files here are lighter."}, "values": {"host_band_gap_in_HSE06_eV": 0.43, "stable_charges": [5, 3, 2, 1, 0, -1], "further_charges_may_be_stable": true, "transition_levels": [{"charges": "+5/+3", "above_valence_band_eV": 0.08, "below_conduction_band_eV": 0.35}, {"charges": "+3/+2", "above_valence_band_eV": 0.19, "below_conduction_band_eV": 0.24}, {"charges": "+2/+1", "above_valence_band_eV": 0.28, "below_conduction_band_eV": 0.15}, {"charges": "+1/0", "above_valence_band_eV": 0.29, "below_conduction_band_eV": 0.15}, {"charges": "0/-1", "above_valence_band_eV": 0.39, "below_conduction_band_eV": 0.04}], "formation_energy_with_fermi_level_at_valence_band_top_eV": {"+5": 1.93, "+4": 2.03, "+3": 2.08, "+2": 2.28, "+1": 2.56, "0": 2.85, "-1": 3.23}, "formation_energy_with_fermi_level_in_mid_gap_eV": 2.71, "growth_for_these_energies": {"favours_the_defect": "most", "chemical_potentials_from_elements_at_0_K_eV": {"Ta": -0.84}, "in_equilibrium_with": ["elemental Sb", "solid TaTe₂ from the Materials Project"]}, "unpaired_electrons": {"+5": 0, "+3": 0, "+2": 1, "+1": null, "0": 1, "-1": 0}, "capture_of_a_carrier": {"check_of_the_relaxation_energy": {"method": "r²SCAN+rVV10 in VASP, on its own structures, corrected for each cell's size", "in_the_first_supercell_at_one_k_point_eV": 0.05, "in_95_atoms_with_four_k_points_eV": 0.02}, "charge_before": 3, "captures": "electron", "zero_phonon_line_eV": 0.24, "relaxation_energy_eV": 0.05, "mean_phonon_energy_meV": null, "huang_rhys_factor": null, "classical_barrier_to_nonradiative_capture_eV": null, "emission_peak_if_radiative_eV": 0.19, "emission_width_at_300_K_eV": 0.12}}, "bader_charges": {"method": "Bader's partition of r²SCAN+rVV10's density in our DFT code, on VASP's structures and spins, in units of e. They are usually much smaller than formal charges.", "by_the_cell's_charge": {"+5": {"guest": 1.51, "nearest_neighbours": [{"element": "Sb", "count": 1, "mean_charge": 0.62, "in_the_perfect_crystal": 0.59}, {"element": "Te", "count": 6, "mean_charge": -0.45, "in_the_perfect_crystal": -0.42}]}, "+3": {"guest": 1.32, "nearest_neighbours": [{"element": "Sb", "count": 1, "mean_charge": 0.33, "in_the_perfect_crystal": 0.59}, {"element": "Te", "count": 5, "mean_charge": -0.42, "in_the_perfect_crystal": -0.34}]}, "+2": {"guest": 1.28, "nearest_neighbours": [{"element": "Sb", "count": 1, "mean_charge": 0.29, "in_the_perfect_crystal": 0.59}, {"element": "Te", "count": 6, "mean_charge": -0.42, "in_the_perfect_crystal": -0.34}]}, "+1": {"guest": 1.16, "nearest_neighbours": [{"element": "Sb", "count": 3, "mean_charge": 0.28, "in_the_perfect_crystal": 0.59}, {"element": "Te", "count": 4, "mean_charge": -0.51, "in_the_perfect_crystal": -0.46}]}, "0": {"guest": 1.17, "nearest_neighbours": [{"element": "Sb", "count": 1, "mean_charge": 0.2, "in_the_perfect_crystal": 0.59}, {"element": "Te", "count": 6, "mean_charge": -0.45, "in_the_perfect_crystal": -0.34}]}, "−1": {"guest": 1.12, "nearest_neighbours": [{"element": "Sb", "count": 3, "mean_charge": 0.23, "in_the_perfect_crystal": 0.59}, {"element": "Te", "count": 4, "mean_charge": -0.46, "in_the_perfect_crystal": -0.34}]}}}, "second_code": {"method": "Our DFT code repeated the stable states in r²SCAN+rVV10 as single points on VASP's structures and spins, with its own PAW files and its own energies of the elements. It then searched each for a lower electronic state, with the spin free and the atoms held. The structures, the band edges, any change in a larger supercell and any hydrogen-like estimate are taken from the first calculation, so those aren't checked.", "levels_above_valence_band": {"(+5/+3)": {"VASP_eV": 0.08, "dft_eV": 0.09, "difference_as_percent_of_the_gap": 2.5}, "(+3/+2)": {"VASP_eV": 0.19, "dft_eV": 0.19, "difference_as_percent_of_the_gap": 0.5}, "(+2/+1)": {"VASP_eV": 0.28, "dft_eV": 0.28, "difference_as_percent_of_the_gap": -0.9}, "(+1/0)": {"VASP_eV": 0.29, "dft_eV": 0.28, "difference_as_percent_of_the_gap": -0.9}, "(0/−1)": {"VASP_eV": 0.39, "dft_eV": 0.41, "difference_as_percent_of_the_gap": 4.4}}, "formation_energy_from_the_elements_in_mid_gap": {"VASP_eV": 1.9, "dft_eV": 1.87, "difference_as_percent": -1.6}, "search_by_charge": {"+5": "It found no state more than 0.05 eV lower.", "+3": "It found no state more than 0.05 eV lower.", "+2": "It found no state more than 0.05 eV lower.", "+1": "It found no state more than 0.05 eV lower.", "0": "It found no state more than 0.05 eV lower.", "−1": "It found no state more than 0.05 eV lower."}}}, "HSE06": {"method": {"name": "HSE06 supercell at one k-point, with the atoms relaxed from where r²SCAN+rVV10 left them after a search in PBEsol, and also from where the other hybrid did, and from the structures that were supplied afterwards, and corrected for its size, with r²SCAN+rVV10's changes of energy in a larger supercell of 95 atoms at four k-points", "program": "Our DFT code, after the semilocal runs in VASP 6.6.1, with our own scripts for the search, the relaxations and the size correction", "known_error": "As it's run here, against 9 measured levels of interstitials (all in Si or Ge), this method was 0.13 eV off on average, or 12% of the gap (28% at worst), where guessing mid-gap is 26% off. Any that it didn't find in the gap (2) count as at its edge. That missed our pass mark, since it lacked over a fifth of the levels. It gave no value for 1 more. As it's run here, against 33 measured levels of 4d and 5d metals on a site (21 in Si or Ge), this method was 0.12 eV off on average, or 10% of the gap (32% at worst), and mostly too high, where guessing mid-gap is 26% off. Any that it didn't find in the gap (6) count as at its edge. That passed our mark. For impurities of all sorts it missed our pass mark in Ge, since it lacked over a fifth of the levels and it often mistook the change from one guest to another: 30 levels were 24% of the gap off on average, and mostly too high. The tests of the method as it's run here weren't blind: the calculation, and our rules for which values count, were refined after results on those cases had been seen, though nothing was fitted to them."}, "values": {"host_band_gap_eV": 0.47, "stable_charges": [5, 4, 3, -1], "further_charges_may_be_stable": true, "transition_levels": [{"charges": "+5/+4", "above_valence_band_eV": 0.08, "below_conduction_band_eV": 0.4}, {"charges": "+4/+3", "above_valence_band_eV": 0.16, "below_conduction_band_eV": 0.31}, {"charges": "+3/-1", "above_valence_band_eV": 0.31, "below_conduction_band_eV": 0.16}]}}, "DD-RSH-CAM": {"method": {"name": "DD-RSH-CAM supercell at one k-point, with the atoms relaxed from where r²SCAN+rVV10 left them after a search in PBEsol, and also from where the other hybrid did, and from the structures that were supplied afterwards, and corrected for its size, with r²SCAN+rVV10's changes of energy in a larger supercell of 95 atoms at four k-points", "program": "Our DFT code, after the semilocal runs in VASP 6.6.1, with our own scripts for the search, the relaxations and the size correction", "known_error": "As it's run here, against 9 measured levels of interstitials (all in Si or Ge), this method was 0.23 eV off on average, or 20% of the gap (54% at worst), and mostly too high, where guessing mid-gap is 26% off. Any that it didn't find in the gap (2) count as at its edge. That missed our pass mark, since it lacked over a fifth of the levels. It gave no value for 1 more. As it's run here, against 31 measured levels of 4d and 5d metals on a site (21 in Si or Ge), this method was 0.17 eV off on average, or 13% of the gap (32% at worst), and mostly too high, where guessing mid-gap is 25% off. Any that it didn't find in the gap (6) count as at its edge. That passed our mark. It gave no value for 2 more. For impurities of all sorts it missed our pass mark in Ge, since it lacked over a fifth of the levels and it often mistook the change from one guest to another: 30 levels were 23% of the gap off on average, and mostly too high. The tests of the method as it's run here weren't blind: the calculation, and our rules for which values count, were refined after results on those cases had been seen, though nothing was fitted to them."}, "values": {"host_band_gap_eV": 0.28, "stable_charges": null, "transition_levels": [{"charges": "+4/+3", "above_valence_band_eV": 0.01, "below_conduction_band_eV": 0.27}, {"charges": "+3/+2", "above_valence_band_eV": 0.09, "below_conduction_band_eV": 0.19}, {"charges": "+2/0", "above_valence_band_eV": null, "below_conduction_band_eV": null}]}}}, "agreement": "The functionals r²SCAN+rVV10 and HSE06 agree that this defect can turn positive (a donor level) or negative (an acceptor level), but not on its charges: in r²SCAN+rVV10 it is stable at a charge of +5, +3, +2, +1, 0 and −1; in HSE06 at +5, +4, +3 and −1. A level counts here however deep it is, and needn't dope the crystal. Further charges may be stable in each. The defect has no settled list of charges in DD-RSH-CAM. Of the levels that can be compared, (+4/+3) differs most: HSE06 and DD-RSH-CAM put it 34% and 4% of the way up their gaps, and differ by 30% of the gap. Levels that aren't settled in DD-RSH-CAM are left out of this comparison, and may differ more. These results aren't independent: they share the structures that were supplied, the hybrids otherwise start from r²SCAN+rVV10's structures and spins, or from each other's, and try no other charge, and r²SCAN+rVV10 takes HSE06's band edges.", "formation_energy_from_the_elements_in_mid_gap": {"about": "The guest comes from its element at 0 K, and any atom that it replaces returns to its own, so no compound limits their chemical potentials. The Fermi level is in the middle of HSE06's gap, and each method has its own lowest charge there. The elements have r²SCAN's structures and magnetic orders in each method, but for weak moments and moves worth under 0.05 eV, and any change that r²SCAN found in a larger supercell is added in each. Unless it's noted otherwise, the r²SCAN and rev-vdW-DF2 values are VASP's, shifted by our DFT code's difference from it on single points in r²SCAN. The HSE06 value comes from the same code and supercells as its levels, with no dispersion forces. The rev-vdW-DF2 value comes from single points in VASP on r²SCAN's structures and spins, at each charge within 0.5 eV of the lowest in r²SCAN. HSE06's and rev-vdW-DF2's formation energies haven't been checked against measurements. The charge in mid-gap is +2 in r²SCAN+rVV10, +3 in HSE06, +1 in rev-vdW-DF2. HSE06's value rests on elemental Ta, and a hybrid is poorly suited to a metal with partly filled d bands.", "r²SCAN+rVV10": {"program": "VASP, shifted towards our DFT code", "charge": 2, "energy_eV": 1.87}, "HSE06": {"program": "our DFT code", "charge": 3, "energy_eV": 1.66, "by_charge_with_fermi_level_at_valence_band_top_eV": {"+5": 0.71, "+4": 0.79, "+3": 0.95, "−1": 2.2}}, "rev-vdW-DF2": {"program": "VASP, shifted towards our DFT code", "charge": 1, "energy_eV": 1.95}, "agreement": {"on_the_sign": "they agree", "spread_eV": 0.29, "spread_as_percent_of_the_mean_size": 16}}, "explaining_quantities": {"about": "These are for the first supercell, and the charges that came out stable, except those whose energy is only an estimate. Each functional relaxes from the last one's structure, and stops once it's predicted to gain under 8 meV more (16 in r²SCAN, after its first step), so distances may be a few hundredths of an Å off its own minimum, or still the last one's. One k-point can split bonds that should be equal, by as much as 6% for a soft centre in a narrow gap, and so a splitting of that size doesn't show a real distortion. A guest's move off its site may be false too. Orbitals are Kohn–Sham ones at the supercell's one k-point, which misses the band edges, and count from that functional's own valence-band top with no correction for the cell's charge, so they aren't transition levels. The nearest atoms needn't all be bonded.", "host_band_edges_on_r²SCAN+rVV10's_structure_with_the_mean_potentials_aligned": {"r²SCAN+rVV10": {"valence_band_top_eV": 0.0, "conduction_band_bottom_eV": 0.26}, "HSE06": {"valence_band_top_eV": -0.16, "conduction_band_bottom_eV": 0.27}}, "host_static_permittivity_in_r²SCAN_principal_values": [32.1, 232.4, 232.4], "r²SCAN+rVV10": {"moments_and_shares": "within VASP's atomic spheres", "by_charge": {"+5": {"no_atom_moved_in_this_functional": true, "nearest_atoms_Å": {"Te": [2.8, 2.82, 2.83, 2.84, 2.85, 2.87], "Sb": [3.3]}, "largest_move_of_a_host_atom_Å": 3.05, "the_cell's_moment_μB": 0, "highest_filled_orbital": {"eV": -0.43, "percent_on_the_guest": 5}, "lowest_empty_orbital": {"eV": 0.21, "percent_on_the_guest": 43}}, "+3": {"nearest_atoms_Å": {"Te": [2.66, 2.81, 2.84, 2.88, 2.89], "Sb": [2.81]}, "largest_move_of_a_host_atom_Å": 0.47, "the_cell's_moment_μB": 0, "highest_filled_orbital": {"eV": -0.33, "percent_on_the_guest": 11}, "lowest_empty_orbital": {"eV": 0.12, "percent_on_the_guest": 24}}, "+2": {"nearest_atoms_Å": {"Te": [2.72, 2.82, 2.83, 2.88, 2.93, 3.26], "Sb": [2.79]}, "largest_move_of_a_host_atom_Å": 0.44, "the_cell's_moment_μB": 1, "moment_on_the_guest_μB": 0.33, "highest_filled_orbital": {"eV": -0.1, "percent_on_the_guest": 26}, "lowest_empty_orbital": {"eV": 0.13, "percent_on_the_guest": 22}}, "+1": {"is_settled": false, "nearest_atoms_Å": {"Te": [2.55, 2.87, 2.93, 2.95], "Sb": [2.82, 2.82, 2.84]}, "largest_move_of_a_host_atom_Å": 0.54, "the_cell's_moment_μB": 0, "highest_filled_orbital": {"eV": -0.13, "percent_on_the_guest": 12}, "lowest_empty_orbital": {"eV": 0.17, "percent_on_the_guest": 15}}, "0": {"nearest_atoms_Å": {"Sb": [2.71], "Te": [2.81, 2.84, 2.85, 2.86, 2.98, 3.02]}, "largest_move_of_a_host_atom_Å": 0.44, "the_cell's_moment_μB": 1, "moment_on_the_guest_μB": 0.38, "highest_filled_orbital": {"eV": 0.08, "percent_on_the_guest": 31}, "lowest_empty_orbital": {"eV": 0.33, "percent_on_the_guest": 12}}, "-1": {"nearest_atoms_Å": {"Te": [2.67, 2.76, 2.8, 2.85], "Sb": [2.85, 2.87, 2.94]}, "largest_move_of_a_host_atom_Å": 0.85, "the_cell's_moment_μB": 0, "highest_filled_orbital": {"eV": -0.17, "percent_on_the_guest": 13}, "lowest_empty_orbital": {"eV": 0.39, "percent_on_the_guest": 3}}}}, "HSE06": {"moments_and_shares": "Hirshfeld's and Voronoi's, in our DFT code", "by_charge": {"+5": {"nearest_atoms_Å": {"Te": [2.77, 2.8, 2.82, 2.83, 2.84, 2.84], "Sb": [3.34]}, "largest_move_of_a_host_atom_Å": 3.06, "the_cell's_moment_μB": 0, "highest_filled_orbital": {"eV": -0.4, "percent_on_the_guest": 2}, "lowest_empty_orbital": {"eV": 0.54, "percent_on_the_guest": 26}}, "+4": {"nearest_atoms_Å": {"Te": [2.83, 2.84, 2.84, 2.84, 2.85, 2.85], "Sb": [3.2]}, "largest_move_of_a_host_atom_Å": 3.0, "the_cell's_moment_μB": 1, "moment_on_the_guest_μB": 0.71, "highest_filled_orbital": {"eV": -0.09, "percent_on_the_guest": 30}, "lowest_empty_orbital": {"eV": 0.57, "percent_on_the_guest": 25}}, "+3": {"nearest_atoms_Å": {"Te": [2.59, 2.79, 2.8, 2.85, 2.89], "Sb": [2.81]}, "largest_move_of_a_host_atom_Å": 0.64, "the_cell's_moment_μB": 0, "highest_filled_orbital": {"eV": -0.3, "percent_on_the_guest": 5}, "lowest_empty_orbital": {"eV": 0.56, "percent_on_the_guest": 13}}, "-1": {"nearest_atoms_Å": {"Te": [2.65, 2.75, 2.83, 2.86], "Sb": [2.84, 2.84, 2.89]}, "largest_move_of_a_host_atom_Å": 0.91, "the_cell's_moment_μB": 0, "highest_filled_orbital": {"eV": -0.14, "percent_on_the_guest": 8}, "lowest_empty_orbital": {"eV": 0.7, "percent_on_the_guest": 2}}}}, "DD-RSH-CAM": {"moments_and_shares": "Hirshfeld's and Voronoi's, in our DFT code", "by_charge": {"+4": {"is_settled": false, "nearest_atoms_Å": {"Te": [2.83, 2.84, 2.85, 2.85, 2.86, 2.87], "Sb": [3.16]}, "largest_move_of_a_host_atom_Å": 2.98, "the_cell's_moment_μB": 1, "moment_on_the_guest_μB": 0.69, "highest_filled_orbital": {"eV": -0.15, "percent_on_the_guest": 31}, "lowest_empty_orbital": {"eV": 0.34, "percent_on_the_guest": 25}}, "+3": {"is_settled": false, "nearest_atoms_Å": {"Te": [2.66, 2.81, 2.84, 2.85, 2.86], "Sb": [2.82]}, "largest_move_of_a_host_atom_Å": 0.49, "the_cell's_moment_μB": 0, "highest_filled_orbital": {"eV": -0.32, "percent_on_the_guest": 5}, "lowest_empty_orbital": {"eV": 0.25, "percent_on_the_guest": 15}}, "+2": {"is_settled": false, "nearest_atoms_Å": {"Te": [2.73, 2.81, 2.82, 2.86, 2.91, 3.22], "Sb": [2.79]}, "largest_move_of_a_host_atom_Å": 0.45, "the_cell's_moment_μB": 1, "moment_on_the_guest_μB": 0.42, "highest_filled_orbital": {"eV": -0.09, "percent_on_the_guest": 19}, "lowest_empty_orbital": {"eV": 0.25, "percent_on_the_guest": 14}}, "0": {"is_settled": false, "nearest_atoms_Å": {"Sb": [2.71], "Te": [2.8, 2.83, 2.83, 2.84, 2.94, 3.0]}, "largest_move_of_a_host_atom_Å": 0.47, "the_cell's_moment_μB": 1, "moment_on_the_guest_μB": 0.47, "highest_filled_orbital": {"eV": 0.07, "percent_on_the_guest": 22}, "lowest_empty_orbital": {"eV": 0.4, "percent_on_the_guest": 8}}}}}, "structure": {"host": {"relaxed_in": "r²SCAN+rVV10", "relaxed_by": "our DFT code", "cell": {"a": 4.286, "c": 30.922}, "sites": [["Sb", "6c", 0, 0, 0.3973], ["Te", "3a", 0, 0, 0], ["Te", "6c", 0, 0, 0.2145]], "starting_structure": "a measured one from the Crystallography Open Database"}, "defect_in_r²SCAN+rVV10": {"supercell_vectors_Å": [[10.716, -3.712, 0.0], [-4.286, 2.475, -10.307], [0.0, 14.849, 0.0]], "the_16_nearest_atoms_from_the_guest_by_charge_Å": {"+5": [["Te", -1.98, -1.13, 1.61], ["Te", 2.01, -1.13, 1.62], ["Te", 0.03, -2.37, -1.55], ["Te", 2.01, 1.25, -1.58], ["Te", -1.99, 1.3, -1.57], ["Te", 0.0, 2.33, 1.68], ["Sb", -0.03, -0.02, -3.3], ["Sb", -4.34, -0.13, -0.29], ["Sb", -0.03, -2.42, 3.71], ["Sb", -2.28, -3.81, -0.12], ["Sb", 2.12, 3.91, -0.17], ["Sb", 2.13, 1.26, 3.71], ["Sb", 2.33, -3.8, -0.2], ["Sb", 4.46, -0.09, -0.12], ["Sb", -1.98, 1.31, 3.83], ["Sb", -2.06, 4.0, -0.13]], "+3": [["Te", -0.07, 2.53, -0.79], ["Te", -2.15, -1.6, -0.84], ["Sb", 0.06, -0.47, -2.77], ["Te", 2.14, -1.63, -0.92], ["Te", -1.93, 0.78, 1.98], ["Te", 2.04, 0.76, 1.89], ["Te", 0.01, -2.77, 1.98], ["Sb", 0.04, -0.41, 3.86], ["Te", 4.25, 2.2, -0.95], ["Te", -4.31, 2.16, -0.99], ["Sb", 2.2, 3.42, -2.78], ["Sb", -2.23, 3.41, -2.78], ["Sb", 4.34, -0.24, -2.63], ["Te", 0.01, 4.71, 1.98], ["Te", -2.07, 0.83, -4.6], ["Sb", -4.34, -0.29, -2.69]], "+2": [["Te", -0.09, 2.6, -0.79], ["Sb", 0.02, -0.39, -2.76], ["Te", -2.21, -1.5, -0.9], ["Te", 2.2, -1.55, -0.9], ["Te", 2.0, 0.91, 1.85], ["Te", -1.98, 0.89, 1.96], ["Te", 0.01, -2.65, 1.9], ["Sb", 0.03, -0.29, 3.81], ["Te", 4.23, 2.29, -1.01], ["Sb", -2.19, 3.48, -2.76], ["Sb", 2.15, 3.51, -2.8], ["Te", -4.33, 2.28, -1.01], ["Sb", 4.34, -0.14, -2.71], ["Sb", -4.36, -0.17, -2.71], ["Te", -2.08, 0.95, -4.6], ["Te", -0.03, 4.84, 1.95]], "+1, not settled": [["Te", -0.07, 0.17, 2.55], ["Sb", -0.06, -2.78, 0.47], ["Sb", 2.34, 1.47, 0.54], ["Sb", -2.44, 1.43, 0.26], ["Te", 2.01, -1.2, -1.67], ["Te", -2.15, -1.14, -1.62], ["Te", -0.1, 2.43, -1.66], ["Sb", -0.05, 0.04, -3.96], ["Te", 2.11, -3.74, 2.13], ["Te", -2.28, -3.65, 2.11], ["Te", 4.29, 0.06, 2.22], ["Sb", 4.16, -2.42, 0.43], ["Te", -4.38, 0.06, 2.07], ["Te", 2.03, 3.9, 2.11], ["Te", -2.25, 3.83, 2.07], ["Sb", -4.33, -2.38, 0.31]], "0": [["Sb", -0.18, 0.07, -2.7], ["Te", 2.32, -1.37, -0.82], ["Te", -2.3, -1.34, -0.97], ["Te", -0.13, 2.68, -0.98], ["Te", 1.97, 1.16, 1.71], ["Te", -0.03, -2.36, 1.82], ["Te", -2.18, 1.19, 1.71], ["Sb", 0.02, -0.02, 3.7], ["Te", 4.18, 2.52, -1.1], ["Sb", 4.21, 0.02, -2.78], ["Te", -0.07, -4.95, -1.13], ["Sb", 2.09, -3.72, -2.77], ["Sb", 2.1, 3.74, -2.86], ["Te", -4.38, 2.51, -1.1], ["Sb", -2.18, -3.77, -2.85], ["Sb", -2.3, 3.72, -2.84]], "-1": [["Te", 2.25, 1.38, 0.42], ["Te", -0.31, -0.13, 2.74], ["Te", -0.24, -2.79, 0.11], ["Te", -2.47, 1.41, -0.03], ["Sb", -0.36, 2.04, -1.96], ["Sb", 1.64, -1.44, -1.87], ["Sb", -2.08, -1.03, -1.81], ["Te", -0.29, -0.23, -4.18], ["Te", 3.93, -2.52, -0.28], ["Te", -0.27, 4.68, -0.35], ["Te", 4.08, -0.17, 2.64], ["Sb", 1.92, -1.49, 4.32], ["Sb", 4.02, 2.36, -1.85], ["Te", 1.85, 3.71, 2.85], ["Te", 1.87, -3.92, 2.59], ["Te", -2.42, 3.6, 2.7]]}}}, "notes": {"on all the methods": ["Charges from +5 to −1 were calculated, in a supercell of 50 atoms whose images lie 11.3 Å apart. There, at one mean-value k-point, away from Γ, VASP relaxed 132 defect structures with PBEsol, and then, with r²SCAN+rVV10, the best at each charge that the defect held. A relaxation stops, often at its first step in the second functional, once it is predicted to gain under 4 meV more in the first or 8 meV in the second (16 after its first step), and that gain is counted. One that runs out of steps may have up to 50 meV left. The size correction (after Kumagai and Oba) uses a static permittivity of 32 to over 200 by axis. Across a direct gap of only 0.29 eV that permittivity may be too large, and so the correction too small. It may also be unconverged. Of the structures in PBEsol, 84 began from random places, at charges of +5, +4, +3, +2, +1, 0 and −1, and eight of these came to no usable end. Where PBEsol left other forms near the best there, the lowest few were relaxed in r²SCAN+rVV10 too. Last, 13 in PBEsol began from the best structure of a nearby charge. That stage, with its finds carried to nearby charges, lowered the first supercell's own state by 0.08 eV at −1. Since the first supercell's size can decide between close structures, five more of them, at charges of +4, +1 and −1, were relaxed in r²SCAN+rVV10 in a larger one too. Of those, one gave no usable energy. No clearly lower state came of that. After all that, two more structures were supplied, since other runs of ours suggested a lower state or a further stable charge. At +5 and +4 there were two that we had reached by relaxations, at this charge or others, from a starting structure with the guest in a host atom's place and that atom beside it. Each was relaxed in r²SCAN+rVV10 in the first supercell and, if it was sound there, in the larger one, which decides. That lowered r²SCAN+rVV10's own state by 0.22 eV at +5 and 0.17 eV at +4. Each form that we had reached so was also tried in PBEsol at any nearby charge where it seemed promising, and only the best were supplied.", "But for what was supplied, only its likeliest places and some random ones were calculated, so a lower one may have been missed.", "A guest that takes a host atom's site, and leaves that atom between the others, can count as this defect too, but the search often misses such forms. The values aren't compared with those of the two as separate defects, which may cost less.", "Only the nearest neighbours are listed, so longer bonds may be left out.", "Every value leaves out spin–orbit coupling, which in r²SCAN+rVV10 narrows the host's gap by 0.16 eV (59%). It is strong in the 5d shell of Ta, so any level or spin that involves that shell is less sure.", "The host was relaxed with its symmetry kept. On a coarser k-mesh that both codes took, VASP's gap with the supercell's PAW files differs from our DFT code's in HSE06 by −0.080 eV (−18.4%), and in DD-RSH-CAM by −0.078 eV (−27.9%). The conduction-band bottom is set by our DFT code's gap, so depths below it from VASP's cells would change by as much against VASP's own.", "DD-RSH-CAM's share of exact exchange comes from the electronic permittivity in r²SCAN, and wasn't made self-consistent. Fitted to the screening in the random-phase approximation on r²SCAN's bands, its inverse range is 1.18 Å⁻¹.", "Spin–orbit coupling closes the host's gap in r²SCAN, or nearly does, and may invert its bands, so that gap's change may understate how far the edges move.", "The search can still miss a lower structure. In 91 settled defects of a random sample, twelve further random starting structures at each charge that they held lowered the least energy at some Fermi level by over 0.1 eV in 11, in r²SCAN's first supercell. The median of those falls was 0.4 eV (17% of the gap), and the largest 1.9 eV. Counting unstable charges too, 27 of 424 states fell by over 0.1 eV. This record's values include no such further random structures.", "At a charge of −1, the stage with random starts replaced the search's earlier state, for a gain of under 0.5 eV. That earlier state may not have gone on to any larger supercell or hybrid, where it could be the lower. ", "To scale any error here, 0.1 eV is 23% of this crystal's gap in HSE06. The tests and other runs of ours that the methods' notes cite mostly used earlier builds of the programs."], "on r²SCAN+rVV10": ["Aligned by the mean electrostatic potential, HSE06's valence-band top lies 0.16 eV below r²SCAN+rVV10's, and its conduction-band bottom 0.02 eV above r²SCAN+rVV10's, whose gap is 0.26 eV with the supercell's settings. Unless it is said below, a deep level stays put while those edges move, so its depth changes by that edge's shift.", "With r²SCAN+rVV10, VASP also relaxed the states that are stable or nearly so in a larger supercell, of 95 atoms whose images lie 14.9 Å apart, and corrected them likewise. That changed their energies by +0.51 eV at +5, +0.43 eV at +4, +0.18 eV at +3, +0.18 eV at +2, +0.23 eV at +1, +0.21 eV at 0 and +0.23 eV at −1. In that cell they and the perfect crystal were last relaxed with four k-points in place of one, which by itself changed their energies by up to 0.33 eV, except that a state with a trapped or a widely spread carrier kept one, and takes that change from a state without it. The results include those changes, while the structures and the relaxation that follows a capture are the first cell's. Any other charge takes the change of the nearest one that was repeated. Counting from the valence-band top, the first cell alone gave (+5/+4) at 0.19 eV; (+4/+1) at 0.24 eV; (+1/0) at 0.31 eV; (0/−1) at 0.37 eV. A still larger cell might move (+5/+3) and the formation energy by up to as much again, either way.", "The level (+5/+3) takes more than one electron at once, but there the charge +4 lies 0.02 eV higher, so near that a negative U isn't shown. At a charge of 0 the electron has a wide orbital made of the band's own states, so that electron's energy is counted from the conduction-band bottom, and moves with it from r²SCAN to HSE06.", "At a charge of +3, it has 5 Te at 2.66 to 2.89 Å and 1 Sb at 2.81 Å. At a charge of +2, with one unpaired electron and 49% of the atoms' spin on one Ta, it has 6 Te at 2.72 to 3.26 Å and 1 Sb at 2.79 Å. At a charge of +1, it has 4 Te at 2.55 to 2.95 Å and 3 Sb at 2.83 Å. At a charge of +5, it has 6 Te at 2.80 to 2.87 Å and 1 Sb at 3.30 Å, and one Sb atom has moved 3.1 Å away from it. At a charge of 0, with one unpaired electron and 54% of the atoms' spin on one Ta, it has 1 Sb at 2.71 Å and 6 Te at 2.81 to 3.02 Å.", "From its element at 0 K, whatever else that would form, it costs 0.84 eV less.", "At a charge of +3 the defect can capture an electron from the conduction-band bottom, which frees 0.24 eV. The atoms then move, by 3.3 amu^½ Å in mass-weighted distance, and give 0.05 eV to phonons, so the emission peaks at 0.19 eV. They relax too little within the cell for the phonons' energy to be told from noise, but by a classical estimate the band is 0.12 eV wide at half its height at 300 K. As it came, that energy is 12 meV, for a Huang–Rhys factor of 4.3, which is only for information. The two states' parabolas cross 0.17 eV up, which is the classical barrier to capture without light. Any error in HSE06's gap passes into these energies. This isn't the light of a transition within Ta's own d or f shells, which wasn't calculated. With so little relaxation the barrier can't be told from noise either. In our tests of an earlier version of this method in GaN, emission peaks were 0.15 to 0.9 eV too low, or 4 to 26% of its gap.", "Where Ta has a partly filled d or f shell, its levels are less sure, since r²SCAN misplaces such a shell. The spin isn't settled, since in the first supercell, with two unpaired electrons the charge of +1 lies only about 0.03 eV higher than with none. That near the valence-band top, and at so high a charge, (+5/+3), (+3/+2) and (+2/+1) may not lie in the gap at all, given the error of the correction for the cell's size. At a charge of +5 the correction for the cell's size is 0.3 eV. It takes the charge as a point, and hasn't been tested here at so high a charge, so what rests on that state is less sure than usual.", "The level (+5/+3) lies inside r²SCAN's own valence band, and would leave the gap if it moved with that edge to HSE06's. The level (0/−1) lies so near the conduction-band bottom that the charge −1 may not be stable. The charges +2, +1 and 0 are stable by 0.05 eV at most, which is within this method's error, so they may not all be stable. Its structure at a charge of −1 isn't described here, and may differ by bonds that are broken or made.", "The chemical potentials rest on energies at 0 K in r²SCAN+rVV10, by our DFT code, of the elements, the host and any competing phases, each relaxed within its symmetry and searched for lower magnetic states in small cells. Those phases were picked from lists of known and predicted crystals by earlier calculations and learned potentials' estimates, so one may have been missed. Unmeasured cells that seem to be only the host with a little of the guest weren't counted.", "At a charge of +5 it has in effect taken one Sb's site in the first supercell, so the atom without a site is the host's."], "on HSE06": ["Our DFT code then relaxed the perfect cell and 13 of the defect's structures in HSE06, on the same lattice but without dispersion forces. The perfect cell's atoms moved by up to 0.03 Å, which gained 0.04 eV, and the defect's structures were given the same moves beforehand. The valence-band top and the gap of 0.47 eV are HSE06's by our DFT code for the crystal's own cell, whose atoms were relaxed likewise, but on a k-mesh and with its symmetry kept. That widened the gap by 0.04 eV.", "At each structure's end our DFT code searched for a lower electronic state, with the net spin free. The atoms were held in that search, so it can miss a state that is lower only once they have moved. For the states that count it found none more than 0.03 eV lower.", "At a charge of +3 the defect was also relaxed from the structure and spin that it has in DD-RSH-CAM, which gave no clearly lower state that it holds tightly. Last, this hybrid relaxed the defect straight from each supplied structure. At +5 and +4 that gave the state that counts, whose gain on relaxing is from there.", "With r²SCAN+rVV10, VASP also relaxed the states that are stable or nearly so in a larger supercell, of 95 atoms whose images lie 14.9 Å apart, and corrected them likewise. That changed their energies by +0.51 eV at +5, +0.43 eV at +4, +0.18 eV at +3, +0.18 eV at +2, +0.23 eV at +1, +0.21 eV at 0 and +0.23 eV at −1. In that cell they and the perfect crystal were last relaxed with four k-points in place of one, which by itself changed their energies by up to 0.33 eV, except that a state with a trapped or a widely spread carrier kept one, and takes that change from a state without it. HSE06 wasn't run in that cell, and its energies at those charges are given the same changes. A still larger cell might move a level by up to as much again, either way. Any other charge takes the change of the nearest one that was repeated.", "As the Fermi level rises through the gap, the defect's charge goes from +5 to +4, then +3, then −1. (+5/+4) lies 0.08 eV above the valence-band top and 0.40 eV below the conduction-band bottom. (+4/+3) lies 0.16 eV above the valence-band top and 0.31 eV below the conduction-band bottom. (+3/−1) lies 0.31 eV above the valence-band top and 0.16 eV below the conduction-band bottom. It takes more than one electron at once, but there the charge +2 lies 0.01 eV higher, +1 lies 0.02 eV higher and 0 lies 0.04 eV higher, so near that a negative U isn't shown.", "Counting from the valence-band top, the study from r²SCAN+rVV10's energies, in HSE06's gap of 0.43 eV on r²SCAN's structure, has (+5/+3) at 0.08 eV; (+3/+2) at 0.19 eV; (+2/+1) at 0.28 eV; (+1/0) at 0.29 eV; (0/−1) at 0.39 eV.", "At a charge of +3, it has 5 Te at 2.59 to 2.89 Å and 1 Sb at 2.81 Å. At a charge of +4, with one unpaired electron and 67% of the atoms' spin on one Ta, it has 6 Te at 2.83 to 2.85 Å and 1 Sb at 3.20 Å, and one Sb atom has moved 3.0 Å away from it. At a charge of +5, it has 6 Te at 2.77 to 2.84 Å and 1 Sb at 3.34 Å, and one Sb atom has moved 3.1 Å away from it. At a charge of −1, it has 4 Te at 2.65 to 2.86 Å and 3 Sb at 2.84 to 2.89 Å, and one Te atom has moved 0.9 Å away from it, and two Te have formed a bond of 3.29 Å.", "At a charge of +1 it can rearrange, but the best such structure that was found misses being stable by 0.02 eV where it comes nearest: it has 4 Te at 2.55 to 2.92 Å and 3 Sb at 2.83 Å.", "The defect's own relaxation in HSE06 gained 0.03 eV at +5, 0.04 eV at +4, 0.16 eV at +3, 0.05 eV at +2, 0.03 eV at +1, 0.05 eV at 0 and 0.11 eV at −1.", "The following capture's numbers are only for information, and aren't settled, since one of its two states isn't counted as stable. At a charge of −1 the defect can capture a hole from the valence-band top, which frees 0.27 eV. The atoms then rearrange, by 35.7 amu^½ Å in mass-weighted distance, and give 0.32 eV to phonons, which is more than that, so it gives off no light. Of that relaxation, 0.02 eV is the correction for the cell's size, mostly for the ions' polarisation beyond it. The motion and its forces are only those within the cell. An atom moves by 1.5 Å or more, even to the nearest copy of the final structure. Any error in HSE06's gap passes into these energies. So this capture's relaxation probably includes a step from one well to another, which one pair of parabolas doesn't describe, and no phonon energy, Huang–Rhys factor, barrier or width is given. The two charges' structures weren't found in matching places and orientations, and copies that are alike in the crystal can differ in energy in this supercell at its one k-point. So the final state was relaxed again from its copy nearest the initial structure, and ended 0.06 eV lower. The relaxation above is to the state as first found, and is unsure by at least that difference, which is 17% of it. This capture is at the level (0/−1), 0.27 eV above the valence-band top and 0.20 eV below the conduction-band bottom. That isn't among the levels above, since the state at a charge of 0 misses being stable by 0.04 eV where it comes nearest. In that state, with one unpaired electron and 51% of the atoms' spin on one Ta, it has 1 Sb at 2.69 Å and 6 Te at 2.80 to 3.03 Å.", "Where Ta has a partly filled d or f shell, its levels are less sure, since its starting structures and spins come mostly from semilocal functionals, and a hybrid too can misplace such a shell. That near the valence-band top, and at so high a charge, (+5/+4) and (+4/+3) may not lie in the gap at all, given the error of the correction for the cell's size. At a charge of +5 the correction for the cell's size is −0.1 eV. It takes the charge as a point, and hasn't been tested here at so high a charge, so what rests on that state is less sure than usual.", "The charge +4 is stable by only 0.04 eV, which is within this method's error, so it may not be stable at all.", "At a charge of +5 and +4 it has in effect taken one Sb's site in the first supercell, so the atom without a site is the host's."], "on DD-RSH-CAM": ["Our DFT code then relaxed the perfect cell and 13 of the defect's structures in DD-RSH-CAM, on the same lattice but without dispersion forces. The perfect cell's atoms moved by up to 0.01 Å, which gained 0.00 eV, and the defect's structures were given the same moves beforehand. The valence-band top and the gap of 0.28 eV are DD-RSH-CAM's by our DFT code for the crystal's own cell, whose atoms were relaxed likewise, but on a k-mesh and with its symmetry kept. That hardly changed the gap. DD-RSH-CAM's share of exact exchange falls from 100% at short range to 3% at long range, which is the inverse of the crystal's electronic permittivity, and is half way between at 0.4 Å.", "A carrier is widely spread in the hybrid. Such an electron's level is less sure, and for interstitial 3d metals in Si has come out too shallow. The levels beside a charge of 0 aren't settled.", "At each structure's end our DFT code searched for a lower electronic state, with the net spin free. The atoms were held in that search, so it can miss a state that is lower only once they have moved. For the states that count it found none more than 0.03 eV lower.", "At a charge of +3 the defect was also relaxed from the structure and spin that it has in HSE06, which gave no clearly lower state that it holds tightly. Last, this hybrid relaxed the defect straight from each supplied structure. At +5 and +4 that gave the state that counts, whose gain on relaxing is from there.", "With r²SCAN+rVV10, VASP also relaxed the states that are stable or nearly so in a larger supercell, of 95 atoms whose images lie 14.9 Å apart, and corrected them likewise. That changed their energies by +0.51 eV at +5, +0.43 eV at +4, +0.18 eV at +3, +0.18 eV at +2, +0.23 eV at +1, +0.21 eV at 0 and +0.23 eV at −1. In that cell they and the perfect crystal were last relaxed with four k-points in place of one, which by itself changed their energies by up to 0.33 eV, except that a state with a trapped or a widely spread carrier kept one, and takes that change from a state without it. DD-RSH-CAM wasn't run in that cell, and its energies at those charges are given the same changes. A still larger cell might move a level by up to as much again, either way. Any other charge takes the change of the nearest one that was repeated.", "As the Fermi level rises through the gap, the defect's charge seems to go from +4 to +3, then +2, then 0. (+4/+3) lies 0.01 eV above the valence-band top and 0.27 eV below the conduction-band bottom. (+3/+2) lies 0.09 eV above the valence-band top and 0.19 eV below the conduction-band bottom. (+2/0) isn't settled, and came out 0.18 eV above the valence-band top and 0.10 eV below the conduction-band bottom. It takes more than one electron at once, but there the charge +1 lies 0.04 eV higher, so near that a negative U isn't shown. No negative state was found to be stable in the gap (though the crossing (0/−1) lies only 0.02 eV inside the conduction band).", "Counting from the valence-band top, the study from r²SCAN+rVV10's energies, in HSE06's gap of 0.4 eV, has (+5/+3) at 0.08 eV; (+3/+2) at 0.19 eV; (+2/+1) at 0.28 eV; (+1/0) at 0.29 eV; (0/−1) at 0.39 eV. That puts (+5/+3) 0.35 eV, (+3/+2) 0.24 eV, (+2/+1) 0.15 eV, (+1/0) 0.15 eV and (0/−1) 0.04 eV below HSE06's conduction-band bottom.", "At a charge of +3, it has 5 Te at 2.66 to 2.86 Å and 1 Sb at 2.82 Å. At a charge of +4, with one unpaired electron and 65% of the atoms' spin on one Ta, it has 6 Te at 2.83 to 2.87 Å and 1 Sb at 3.16 Å, and one Sb atom has moved 3.0 Å away from it. At a charge of +2, with one unpaired electron and 42% of the atoms' spin on one Ta, it has 6 Te at 2.73 to 3.22 Å and 1 Sb at 2.79 Å. At a charge of 0, with one unpaired electron and 45% of the atoms' spin on one Ta, it has 1 Sb at 2.71 Å and 6 Te at 2.80 to 3.00 Å.", "At a charge of −1 it can rearrange, but the best such structure that was found misses being stable by 0.02 eV where it comes nearest: it has 4 Te at 2.66 to 2.84 Å and 3 Sb at 2.84 to 2.93 Å, and one Te atom has moved 0.8 Å away from it, and two Te have formed a bond of 3.26 Å.", "The defect's own relaxation in DD-RSH-CAM gained 0.01 eV at +5, 0.01 eV at +4, 0.03 eV at +3, 0.02 eV at +2, 0.01 eV at +1, 0.02 eV at 0 and 0.02 eV at −1. At a charge of 0 a carrier has a wide orbital, which in so small a cell gains up to 0.05 eV too much by exchange with itself, so it may be bound that much less.", "Where Ta has a partly filled d or f shell, its levels are less sure, since its starting structures and spins come mostly from semilocal functionals, and a hybrid too can misplace such a shell. That near the valence-band top, and at so high a charge, (+4/+3), (+3/+2) and (+2/0) may not lie in the gap at all, given the error of the correction for the cell's size.", "The charge +3 is stable by only 0.04 eV, which is within this method's error, so it may not be stable at all.", "At a charge of +4 it has in effect taken one Sb's site in the first supercell, so the atom without a site is the host's."]}, "run_times": ["HSE06 single point, with a search for lower states, in our DFT code, 2 runs (50 to 51 atoms): 193 to 1,030 s each on 8 vCPUs (AMD EPYC, Intel Xeon).", "HSE06 relaxation, with a search for lower states, in our DFT code, 14 runs (50 to 51 atoms): 161 to 3,283 s each on 8 vCPUs (AMD EPYC, Intel Xeon).", "HSE06 band edges of the host in our DFT code (5 atoms): 8 s on 16 vCPUs (AMD EPYC).", "HSE06 relaxation of the host's own cell in our DFT code (5 atoms): 22 s on 8 vCPUs (Intel Xeon).", "HSE06 band edges of the host in our DFT code (5 atoms): 18 s on 8 vCPUs (Intel Xeon).", "DD-RSH-CAM single point, with a search for lower states, in our DFT code (50 atoms): 222 s on 8 vCPUs (AMD EPYC).", "DD-RSH-CAM relaxation, with a search for lower states, in our DFT code, 12 runs (50 to 51 atoms): 157 to 3,850 s each on 8 vCPUs (AMD EPYC, Intel Xeon).", "DD-RSH-CAM band edges of the host in our DFT code (5 atoms): 7 s on 16 vCPUs (AMD EPYC).", "DD-RSH-CAM relaxation of the host's own cell in our DFT code (5 atoms): 43 s on 8 vCPUs (Intel Xeon).", "DD-RSH-CAM band edges of the host in our DFT code (5 atoms): 16 s on 8 vCPUs (AMD EPYC).", "HSE06 relaxation, with a search for lower states, in our DFT code, 2 runs (51 atoms): 17 to 26 s each on one H100.", "DD-RSH-CAM relaxation, with a search for lower states, in our DFT code, 2 runs (51 atoms): 24 to 31 s each on one H100.", "HSE06 single point of a reference in our DFT code (1 atoms): 13 s on 8 vCPUs (AMD EPYC).", "r²SCAN+rVV10 single point, with a search for lower states, in our DFT code, 7 runs (50 to 51 atoms): 80 to 212 s each on 8 vCPUs (AMD EPYC, AMD EPYC 9755, Intel Xeon).", "r²SCAN+rVV10 single point of a reference in our DFT code (1 atoms): 6 s on 8 vCPUs (Intel Xeon)."]}